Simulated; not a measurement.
{"formula": "SrCaPdO3", "space_group": "C2/m", "property": "refractive index and optical absorption", "method": {"name": "r²SCAN by independent particles, moved to HSE06's gap, without excitons, local fields, phonons or spin–orbit coupling", "program": "dft", "known_error": "In our tests on 54 crystals with direct gaps over 1.2 eV, it missed the refractive index measured below the gap by 3% on average, while Abbe numbers were about a quarter too high, and absorption near the edge was often only half the measured."}, "notes": ["The onsets share the error of HSE06's gap. We have no test on such crystals, and in our tests on nine compounds of Pd, Pt or Ir without moments, none an oxide, fluoride or chloride, HSE06 missed the measured gap by 0.3 eV on average, either way.", "Coordinates of k are in the reciprocal axes of the conventional cell."], "caution": "Some of these results are doubtful; see the notes after them.", "structure": {"cell": {"a": 12.986, "b": 3.939, "c": 6.856, "beta": 105.29}, "sites": [["Sr", "4i", 0.1477, 0, 0.0756], ["Ca", "4i", 0.1486, 0, 0.5724], ["Pd", "4i", 0.4981, 0, 0.7473], ["O", "4i", 0.0001, 0, 0.2794], ["O", "4i", 0.3344, 0, 0.6604], ["O", "4i", 0.3396, 0, 0.1766]], "relaxed_in": "r²SCAN", "starting_structure": "a calculated one from the Alexandria database"}, "values": {"refractive_index_at_long_wavelengths": 2.18, "electronic_permittivity": 4.73, "refractive_index_at_589_nm": 2.28, "refractive_index_at_589_nm_by_polarisation": {"along c": 2.11, "perpendicular to the bc plane": 2.31, "along b": 2.4}, "birefringence_at_long_wavelengths": 0.225, "birefringence_at_589_nm": 0.293, "abbe_number": null, "onset_of_direct_absorption_at_1_per_μm_eV": 3.36, "onset_above_band_gap_eV": 1.2, "onset_of_direct_absorption_at_10_per_μm_eV": 3.46, "direct_absorption_at_589_nm_per_μm": 0, "efficiency_of_an_ideal_solar_cell_0.5_μm_thick_by_direct_absorption_percent": 2.4}, "ground_state": {"method": "r²SCAN", "program": "dft", "energy_above_hull_meV_per_atom": 33, "magnetic_order": "none"}, "notes_on_the_results": {"notes": ["Every transition is moved up by 1.38 eV, which makes the least direct gap 2.45 eV, as in HSE06. The band gap in HSE06 is 2.16 eV, and without phonons nothing is absorbed between the two.", "The transition across r²SCAN's least direct gap, at the zone-boundary point k = (1, 0, 0), is forbidden or nearly so: its Kane energy 2|p|²/m is under 0.01 eV. The first transition at that point whose mean Kane energy is 1 eV or more lies 1.74 eV higher.", "Direct absorption that is under 1 per μm, but can still matter in a thick piece, begins at the least direct gap of 2.45 eV.", "Some polarisation reaches 1 per μm at 3.13 eV, and at 3.43 eV all of them do, a spread of 0.30 eV. The first polarisation lies along b and the last nearly perpendicular to the ab plane, 90° apart. In between, the strongest absorption falls back to 1.3 per μm, at 3.36 eV.", "Up to 9 eV, the mean ε₂, smoothed by 0.1 eV, has peaks of 4.9 at 4.4 eV and 5.7 at 7.2 eV.", "The mean index rises by 0.0910 from 656 to 486 nm, for an Abbe number of 14.0, which doesn't count, since the crystal absorbs at or near those wavelengths.", "Sunlight (AM1.5G) offers 11.4 mA/cm² above the band gap of 2.16 eV, of which a film 500 nm thick on a mirror, with no reflection at its front, absorbs 1.4 by direct transitions. With only the radiative loss of a perfect absorber with that gap, a film's efficiency would be 2.4%. That is as uncertain as the absorption near the edge.", "The shift exceeds the gap that it corrects, so the strength of the absorption near the edge is uncertain.", "The remaining notes are on the crystal's structure and ground state.", "In our tests on compounds of Rh, Ir, Pd, Pt or Au with oxygen or a halogen, so narrow a gap in r²SCAN was typically 45 to 65% narrower than HSE06's, which may itself be too wide."]}, "run_times": {"this_property": ["HSE06 single point with band energies (12 atoms, 108 k-points, bands at 4 k-points): 28 s on 16 vCPUs (AMD EPYC).", "r²SCAN single point with independent-particle optics (12 atoms, 200 k-points, 100-point k-mesh for the optics, 123 bands, k·p interpolation between the k-points): 87 s on 4 vCPUs (AMD EPYC).", "r²SCAN single point with independent-particle optics (12 atoms, 200 k-points, 1 k-point for the optics, 46 empty bands): 27 s on 4 vCPUs (AMD EPYC).", "Together these used 15 vCPU-minutes."]}}